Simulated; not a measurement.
{"formula": "AgMgGaF6", "space_group": "P-31c", "property": "self-trapping of a carrier as a small polaron", "of": {"carrier": "electron"}, "method": {"name": "r²SCAN supercell at one k-point, searched from several distortions in PBEsol, with the carrier's self-interaction avoided by taking its energy from an orbital of the distorted, neutral cell and its forces from a run with a twentieth of it, and corrected for the cell's size", "program": "VASP 6.6.1, with our DFT code for the permittivities, and pydefect 0.10.1 for the correction", "known_error": "In 34 cases in oxides and halides, of which only three were free holes, it agreed with measurement on whether a carrier traps itself."}, "notes": ["A starting distortion around a single atom was calculated for Ag and Ga, and for no other element.", "The remaining notes are on the crystal's structure and ground state.", "r²SCAN puts Cu's and Ag's filled d levels too high, so such a compound's gap is typically 1 to 2 eV too narrow, and can close."], "values": {"trapping_energy_eV": 0.0}, "structure": {"cell": {"a": 5.202, "c": 10.284}, "sites": [["Ag", "2b", 0, 0, 0], ["Mg", "2c", "1/3", "2/3", 0.25], ["Ga", "2d", "2/3", "1/3", 0.25], ["F", "12i", 0.0132, 0.3806, 0.6482]], "relaxed_in": "r²SCAN", "starting_structure": "a calculated one from the Alexandria database"}, "ground_state": {"method": "r²SCAN", "program": "our DFT code", "energy_above_hull_meV_per_atom": 28, "magnetic_order": "none"}, "notes_on_the_results": {"notes": ["The supercell has 72 atoms, and its images lie 10.3 Å apart. In that cell, at one mean-value k-point, away from Γ, VASP relaxed two starting distortions with PBEsol, and then with r²SCAN the lowest that stayed localised and the likeliest that didn't. In r²SCAN, at that k-point, the undistorted cell's lowest empty orbital is 41% on Ag, 31% on F and 24% on Ga, counting only what lies within spheres about the atoms, which would miss much of it if it is s-like.", "No self-trapped electron was found. Held on a single Ga (one with 6 F neighbours), it costs 0.27 eV more than a free electron at the conduction-band bottom, and is on the verge of spreading out. So the trapping energy is given as 0. A large polaron, wider than the cell, isn't ruled out."]}, "run_times": {"this_property": ["Our DFT code, r²SCAN single point, 2 runs (18 atoms): 8 s (48 k-points) and 14 s (196 k-points) on 4 vCPUs (AMD EPYC).", "Our DFT code, r²SCAN DFPT Γ-point phonons, permittivity and Born charges with their ground state (18 atoms, 75 k-points, further k-points of its own for the field's response): 42 s on 16 vCPUs (AMD EPYC).", "pydefect, finite-size charge corrections, 3 runs: 2 to 5 s each on 4 vCPUs (AMD EPYC), summing to 10 s."]}}